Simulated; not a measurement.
{"film": "amorphous In–Zn oxide (In:Zn = 2:1)", "defect": "one added H", "method": "Plane-wave PAW DFT in VASP 6.6.1, with the potentials In_d, Ga_d_GW, Zn, O and H, at 450 eV, in a periodic amorphous cell of about 72 metal atoms, made self-consistent at the one k-point (¼, ¼, ¼). Each run begins with a rough one in PBEsol, which in a charged cell gives a BRMIX warning, as it starts from neutral atoms. Every run is a single point at a structure that r²SCAN relaxed in our DFT code, in a cell that a learned potential had quenched. A defect's structure is a minimum from a search about one site. It needn't be the lowest there, nor its charge the stable one. The cell has one defect for about 100 O, and a uniform background cancels any charge. Its O are matched to the perfect film's by the least movement, which also names any vacant site, and a distance from the defect is from the nearest of that site and its H. r²SCAN and LAK are meta-GGAs, and HSE06 is a screened hybrid. A quadrupole coupling, as NMR sees it, is C_Q = eQV_zz/h, where V_zz is the largest principal value in size of the electric field gradient at the nucleus, with the atoms at rest and no spin. η is that tensor's asymmetry, from 0 to 1, and near 1 the sign of C_Q means little. Q is 2.85783 for ²H, −25.58 for ¹⁷O, 772 for ¹¹⁵In, 107 for ⁷¹Ga and 122 for ⁶⁷Zn, in mb (Pyykkö, Mol. Phys. 116, 1328, 2018), the last good to 8%. The cores are frozen, so their polarisation is left out. The atoms described are any H, any hydroxyl's O, the nearest metal to any H on metal and, where electrons are trapped, the nearby metal or pair of metals whose spheres gain most s electrons in r²SCAN. Beside an H, those must also match the metals that hold the electrons in our DFT code. If that leaves no O or no metal, the most changed one is added, which is that within 4 Å whose 1s level the defect moves most, up or down. In, Ga and Zn count as bonded to O within 2.65, 2.35 and 2.5 Å, and to H within 2.45, 2.2 and 2.25, and H to O within 1.3.", "film's_making": "The film is modelled by 8 cubic, periodic and stoichiometric cells of 168 atoms, with no surface and no hydrogen of their own. A learned potential cooled each from a melt, at 30 K/ps from 1,900 to 700 K, at no pressure. Most compositions were cooled more slowly, but those like this one then tend to crystallise. r²SCAN relaxed the cells to zero pressure, though a cube keeps a shear stress of about 1 GPa, and aged them: it put a vacancy (neutral, and +2) or a proton at each O, or a hydride beside each metal atom, relaxed, undid that and relaxed again, and kept any form that was over 0.04 eV lower with no O–O or metal–metal bond. A wider search can still find lower ones. A sputtered or ALD film isn't made so, and its structure may differ.", "known_errors": "Against PySCF's r²SCAN with all electrons in 11 small molecules, the gradients at In, Ga and Zn were on average 10 to 12% too small with the usual potentials, and 2 to 4% with semicore ones, which free the next s and p shells. With either they were about 4% too small at O, and 3% too large at H. In four cells of amorphous InGaZnO₄, semicore potentials raised In's by 10%, Ga's by 9% and Zn's by 4%. No value here is corrected for that. In five defects' cells with the usual potentials, a cutoff of 600 eV or four k-points moved an element's in r²SCAN by under 1% on average. No larger cell was tried, and no second code has repeated a film.", "lab_check": "Against seven measured couplings of Zn, Ga and O in crystalline oxides and hydroxides, r²SCAN's median miss was 20%, which misses our bar of 15%, LAK's 20% and HSE06's 18%. r²SCAN's were 20 to 26% too small at three Ga, 43% at the one Zn, and up to 17% too large at three O. With semicore potentials, which we tried afterwards, its median miss was 18%. We found none at In or H, or in a film.", "series": "Quadrupole couplings: added H atoms in amorphous In–Zn oxide (In:Zn = 2:1)", "cell": {"name": "cell 3, site 156", "atoms_with_no_defect": "In48 Zn24 O96", "side_Å": 13.03, "film's_density_g/cm³": 6.48}, "charge": "−1", "hydrogen_is": "a hydroxyl", "atoms_within_4_Å_of_the_defect_or_described_below,_by_their_numbers_in_this_cell,_xyz_in_Å": "H 168: 0.00 0.00 0.00; O 151: -0.90 -0.28 0.28; In 31: 1.21 1.37 -1.15; In 18: -0.57 -2.41 0.51; Zn 69: -1.70 1.33 1.32; O 156: 0.09 2.35 0.93; In 17: -2.70 -0.16 -1.17; O 98: 0.80 -2.67 -1.11; O 116: 0.84 -2.01 2.09; Zn 50: 2.37 -0.90 2.03; Zn 63: 2.27 -1.60 -1.82; O 165: -1.99 -2.44 -1.12; Zn 56: -0.55 -1.09 3.15; O 158: -0.19 2.16 -2.67; O 126: -1.71 -0.30 -2.99; O 154: -1.08 0.78 3.20; O 119: -3.44 0.14 0.79; O 90: -2.71 1.97 -1.13; O 130: 3.14 0.16 -1.75; O 121: 1.00 -0.90 -3.36; In 32: -0.59 -2.23 -2.90; O 81: -2.02 -2.25 2.38; In 21: 0.62 2.26 3.06; O 164: 2.23 0.69 3.14", "about_this_form": ["In r²SCAN this form's highest filled level lies over the conduction edge or within 0.3 eV of it, so in a larger cell the band may take its electrons.", "The perfect film here is a lower form of the cell, to which the search for this defect led.", "Its H is bonded as at charge +1, and metals nearby trap the two further electrons. Except in Ga-rich films with no In, such forms nearly always lie over their site's form at +1 in HSE06, even with the Fermi level at the conduction edge."], "nuclei": [{"nucleus": "²H of atom 168", "is": "a hydroxyl's H", "neighbours_(and_how_many_O_each_metal_has)": "nearest O at 0.981 and 2.53 Å; its O has Zn at 2.08 Å (5 O), In at 2.17 Å (6 O), In at 2.32 Å (6 O)", "C_Q_MHz": {"r²SCAN": 0.263, "LAK": 0.261, "HSE06": 0.263}, "η": {"r²SCAN": 0.07, "LAK": 0.07, "HSE06": 0.07}}, {"nucleus": "¹⁷O of atom 151", "is": "a hydroxyl's O", "neighbours_(and_how_many_O_each_metal_has)": "Zn at 2.08 Å (5 O), In at 2.17 Å (6 O), In at 2.32 Å (6 O); H at 0.981 Å", "from_the_defect_Å": 0.98, "in_the_perfect_film": "Zn at 2.09 Å (5 O), In at 2.13 Å (5 O), In at 2.18 Å (6 O), In at 2.19 Å (6 O)", "moved_from_there_Å": 0.4, "in_the_perfect_film_in_r²SCAN": {"C_Q_MHz": -2.22, "η": 0.55}, "C_Q_MHz": {"r²SCAN": -6.07, "LAK": -6.26, "HSE06": -5.88}, "η": {"r²SCAN": 0.5, "LAK": 0.45, "HSE06": 0.56}}, {"nucleus": "¹¹⁵In of atom 31", "is": "a metal with a share of the trapped electrons", "neighbours": "O at 2.08, 2.22, 2.36 and 2.56 Å; nearest metal Zn at 3.11 Å", "from_the_defect_Å": 2.16, "in_the_perfect_film": "O at 2.10, 2.13, 2.17, 2.17 and 2.19 Å; nearest metal In at 3.18 Å", "moved_from_there_Å": 0.65, "s_electrons_gained_in_r²SCAN": 0.23, "in_the_perfect_film_in_r²SCAN": {"C_Q_MHz": 178, "η": 0.78}, "C_Q_MHz": {"r²SCAN": -332, "LAK": -340, "HSE06": -355}, "η": {"r²SCAN": 0.43, "LAK": 0.42, "HSE06": 0.41}}], "other_atoms_within_4_Å": {"columns": "the atom (and its neighbours), its distance from the defect in Å, C_Q in MHz in the perfect film in r²SCAN, the same here in r²SCAN, LAK and HSE06, and η here in r²SCAN", "rows": ["In 18 (6 O) 2.53 228 159 157 169 0.58", "Zn 69 (5 O) 2.53 -19.3 -17.0 -17.3 -17.5 0.71", "O 156 (In3Zn) 2.53 2.96 -2.69 -2.59 -3.05 0.78", "In 17 (6 O) 2.95 -185 -220 -220 -231 0.15", "O 98 (In3Zn) 3.01 2.12 1.78 1.58 2.01 0.29", "O 116 (In2Zn2, was InZn2) 3.02 -2.38 -3.23 -3.14 -3.28 0.11", "Zn 50 (3 O, was 4 O) 3.25 24.7 49.1 49.9 49.5 0.33", "Zn 63 (5 O) 3.32 8.5 -16.7 -17.1 -17.6 0.56", "O 165 (In4) 3.34 1.94 1.56 1.47 1.65 0.29", "Zn 56 (4 O) 3.38 17.6 21.4 21.8 21.7 0.61", "O 158 (In3Zn) 3.44 -2.27 2.32 -2.24 2.38 0.99", "O 126 (In4) 3.45 2.49 2.41 2.23 2.57 0.77", "O 154 (In2Zn2) 3.47 -2.87 2.86 2.74 2.98 0.92", "O 119 (In2Zn2) 3.53 -2.40 3.58 3.38 3.76 0.43", "O 90 (InZn2) 3.54 2.45 2.45 2.24 2.57 0.34", "O 130 (In2Zn2, was InZn3) 3.60 1.87 -3.02 -2.76 -3.11 0.56", "O 121 (In3Zn) 3.62 2.29 2.36 2.22 2.63 0.79", "In 32 (6 O) 3.71 128 67 67 72 0.88", "O 81 (In3Zn) 3.85 2.03 1.89 1.79 2.01 0.49", "In 21 (6 O) 3.85 -80 44 44 46 0.48", "O 164 (In2Zn2) 3.91 -0.74 -1.19 -1.18 -1.22 0.69"]}, "run_times": ["r²SCAN ground state, with core levels and field gradients, in VASP, 2 runs (168 to 169 atoms): 729 to 848 s each on 16 vCPUs (AMD EPYC).", "LAK ground state, with core levels and field gradients, in VASP (169 atoms): 694 s on 16 vCPUs (AMD EPYC).", "HSE06 ground state, with core levels and field gradients, in VASP (169 atoms): 2,457 s on 16 vCPUs (Intel Xeon)."]}